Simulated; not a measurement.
{"formula": "BaCaCuS3", "space_group": "C2/m", "property": "orbital make-up of the electronic states", "method": {"name": "r²SCAN, with Löwdin's projections of the states", "program": "our DFT code", "known_error": "In our tests on 61 crystals, our DFT code and VASP agreed within 0.05 eV on a centre and 1 point on a share nine times in ten, but another choice of orbitals often changes a share by 10 to 60% of itself, and typically moves a centre by 0.1 eV, or by 0.3 for an early metal's d and 0.7 for a metal's p."}, "notes": ["Our DFT code projects the states on free atoms' orbitals, made orthogonal by Löwdin's method, and our own script averages over energy, so counts and shares are approximate.", "A shell's centre is the mean energy of the middle 80% of its filled states, over all its element's atoms, and its marks are the means around their 10% and 90% points. Its count includes its share of the bonds, so a formally empty shell has one too.", "Energies are from the Fermi level, and states are counted down to −12 eV, or −17 for Ba 5p and S 3p. A shell may have gaps between its marks, so its centre is a mean and needn't be a level. Weight in a distant band can pull a mark far out, and the centre too.", "Densities of states are of both spins, and are converged to about 5%, except beside narrow peaks and in dips. Those at the Fermi level are averaged over about 0.1 eV, so beside a steep edge they take in its tail.", "The rest of the states lies in shells that aren't named, such as most elements' outer s, or in no orbital, as between the atoms. Most metals' empty p shells aren't projected on, so their neighbours' counts and shares take in part of that weight.", "The empty d shells of Ba and Ca are projected on for the shares, and not for the counts.", "The d shells of Ba and Ca are wide enough to take in part of the neighbours' states, so their weight at the Fermi level can be too high.", "These states are calculated without spin–orbit coupling, which would split Ba 5p.", "The remaining notes are on the crystal's structure and ground state.", "r²SCAN can give a metal moments that are too large, or that the real one lacks, and can choose the wrong order."], "caution": "The crystal's structure or ground state is in some doubt; see the notes after the results.", "structure": {"cell": {"a": 13.569, "b": 4.082, "c": 10.459, "beta": 91.67}, "sites": [["Ba", "4i", 0.254, 0, 0.2638], ["Ca", "2a", 0, 0, 0], ["Ca", "2c", 0, 0, 0.5], ["Cu", "4i", 0.4732, 0, 0.7435], ["S", "4i", 0.0656, 0, 0.7526], ["S", "4i", 0.3677, 0, 0.5686], ["S", "4i", 0.3691, 0, 0.9108]], "relaxed_in": "r²SCAN", "starting_structure": "a calculated one from the Alexandria database"}, "values": {"filled_shells": {"Ba 5p": {"electrons_per_atom": 6.0, "centre_eV": -12.23, "lower_mark_eV": -13.1, "upper_mark_eV": -11.2}, "Cu 3d": {"electrons_per_atom": 9.6, "centre_eV": -2.43, "lower_mark_eV": -3.5, "upper_mark_eV": -0.7}, "S 3p": {"electrons_per_atom": 5.2, "centre_eV": -2.05, "lower_mark_eV": -3.8, "upper_mark_eV": -0.5}}, "states_at_the_fermi_level_per_eV_per_atom": 0.49, "mean_states_per_eV_per_atom_in_ranges_from_the_fermi_level": {"−1.5 to 0 eV": 0.97, "−0.3 to 0 eV": 0.6, "0 to 0.3 eV": 0.51, "0 to 1.5 eV": 0.11}, "shares_at_the_fermi_level_percent": {"S 3p": 62, "Cu 3d": 30, "Ba 5d": 3, "Ca 3d": 2, "the rest": 3}, "states_at_the_fermi_level_per_eV_per_atom_of_its_element": {"Ba 5d": 0.076, "Ca 3d": 0.068, "Cu 3d": 0.88, "S 3p": 0.6}}, "ground_state": {"method": "r²SCAN", "program": "our DFT code", "energy_above_hull_meV_per_atom": 73, "magnetic_order": "antiferromagnetic", "kind_of_order_is_decided_in_this_method": false}, "notes_on_the_results": {"notes": ["Within 1.5 eV of the Fermi level the density of states, per eV and atom and averaged over about 0.1 eV, is highest (1.35) at −1.10 eV. Within 1.5 eV of the Fermi level it is lowest (0.000) at +1.45 eV.", "The remaining notes are on the crystal's structure and ground state.", "The crystal's relaxation began in space group Cmcm with 12 atoms in the primitive cell, and didn't keep that symmetry.", "The magnetic order is undecided, since the lowest states are too close to rank with confidence."]}, "run_times": {"this_property": ["Our DFT code, r²SCAN single point with density of states, 2 runs (24 atoms, 243 k-points, 1,156-point k-mesh for the density of states, spin-polarised): 8.3 to 11 min each on 16 vCPUs.", "Of these, the runs added for the analysis of the shells (methods run: r²SCAN) used 3.0 vCPU-hours.", "Of these, the runs added for the analysis of the Fermi level (methods run: r²SCAN) used 2.2 vCPU-hours.", "A calculation may also rest on runs that weren't added for it."]}}